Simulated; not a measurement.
{"formula": "Na2Ir(OH)6", "space_group": "P-1", "property": "surface energy and band edges", "of": {"face": "(0 1 0)", "termination": "H, with O at 0.08 Å beneath it as cut"}, "method": {"name": "r²SCAN+rVV10 on a slab, with HSE06 for the band edges that are marked so", "program": "dft", "known_error": "Magnets with a gap are untested, and on ten faces of other crystals ionisation energies were on average 0.8 eV too low in r²SCAN and 0.4 eV off in HSE06, and up to 1.7 and 1.1 too low."}, "notes": ["The slab was started in the crystal's magnetic order, and no other was tried at the face.", "Layers, chains or molecules can stay where the learned potential left them, with forces under the limit, so the outer atoms' moves are unsure.", "The moments are sizes, for each element's outermost atoms, however deep those lie. Each is within a sphere whose radius is about 0.4 of its atom's shortest bond, so a change in that bond at the face changes the value by that alone.", "The cut breaks 14.1 Na–O (2.36 to 2.39 Å) bonds per nm², for the two new faces together.", "The slab's atoms weren't shaken in DFT, so any distortion that orders the orbitals at the face may have been missed. In our tests with a U on six faces whose ions have a choice of orbitals, shaking lowered two surface energies, by 12 and 23%.", "The slab is bare and stoichiometric. A learned potential (PET-OMat) chose its cut and starting positions, from which r²SCAN+rVV10 relaxed it, with its middle held. A reconstruction may have been missed.", "The values leave out spin–orbit coupling.", "The remaining notes are on the crystal's structure and ground state.", "Without a U, the gap in r²SCAN+rVV10 of a compound with moments on an open d shell can be several times too narrow.", "The magnetic orders were compared without spin–orbit coupling, which is strong on Ir, and can change which is lowest.", "r²SCAN+rVV10 can choose the wrong magnetic order, or give one to a crystal that really has none."], "caution": "Some of these results are doubtful; see the notes after them.", "values": {"surface_energy_J_per_m2": null, "ionisation_energy_eV": 3.72, "electron_affinity_eV": 3.15, "ionisation_energy_hse06_eV": 4.71, "electron_affinity_hse06_eV": 2.72, "gap_at_face_eV": 0.58, "tensile_surface_stress_averaged_over_directions_N_per_m": 0.2, "outer_atoms_move_out_from_slab_middle_A": {"H": 0.33}, "moment_within_spheres_of_topmost_atoms_μB": {"Ir": 0.48}, "their_moment_within_spheres_in_the_crystal_μB": {"Ir": 0.5}}, "structure": {"cell": {"a": 5.643, "b": 5.706, "c": 5.725, "alpha": 60.53, "beta": 61.25, "gamma": 60.99}, "sites": [["Na", "2i", 0.3362, 0.3307, 0.3349], ["Ir", "1a", 0, 0, 0], ["O", "2i", 0.0915, 0.3632, 0.7871], ["O", "2i", 0.2076, 0.9185, 0.6259], ["O", "2i", 0.3733, 0.7912, 0.0753], ["H", "2i", 0.1078, 0.8244, 0.6208], ["H", "2i", 0.1738, 0.3811, 0.8895], ["H", "2i", 0.3749, 0.8598, 0.1991]], "relaxed_in": "r²SCAN+rVV10", "starting_structure": "a calculated one from the Open Quantum Materials Database", "slab": {"atoms": 150, "thickness_A": 23.5, "surface_cell": {"a": 5.79, "b": 9.78, "gamma": 90.9}}}, "ground_state": {"method": "r²SCAN+rVV10", "program": "dft", "energy_above_hull_meV_per_atom": 21, "magnetic_order": "antiferromagnetic"}, "notes_on_the_results": {"notes": ["Relaxed in a learned potential, the crystal would itself distort in this face's cell. That may have lowered the surface energy by up to 0.04 J/m², so it isn't given as a value. The slab's free planes may have distorted too, so its other values are less sure.", "The remaining notes are on the crystal's structure and ground state.", "The crystal's relaxation began in space group R-3 with 15 atoms in the primitive cell, and didn't keep that symmetry."]}, "run_times": {"this_property": ["The learned potential PET-OMat, first guess at the structure, which DFT may not use (30 atoms): 11 s on 4 vCPUs (Intel Xeon).", "The learned potential PET-OMat, screening and relaxations of candidate slabs, 4 runs: from 4.1 min (at most 96 atoms, 1 face) to 19 min (at most 200 atoms, 6 faces) on 16 vCPUs, summing to 45 min.", "r²SCAN+rVV10 relaxation in a fixed cell, 6 runs (12 k-points, spin-polarised, cell with vacuum): from 75 s (90 atoms, 9 steps) to 5.4 min (150 atoms, 15 steps) on 16 vCPUs (AMD EPYC), summing to 19 min.", "r²SCAN+rVV10 single point, 12 runs (spin-polarised): from 11 s (30 atoms, 120 k-points) to 2.5 min (150 atoms, 15 k-points, cell with vacuum) on 16 vCPUs, summing to 12 min.", "r²SCAN+rVV10 single point with band energies, 5 runs (spin-polarised): from 6 s (30 atoms, 36 k-points, bands at 1 k-point) to 4.8 min (150 atoms, 15 k-points, bands at 22 k-points, cell with vacuum) on 16 vCPUs, summing to 9.3 min.", "HSE06 single point with band energies (30 atoms, 36 k-points, bands at 2 k-points, spin-polarised): 64 s on 16 vCPUs (AMD EPYC).", "HSE06 single point, 3 runs (90 atoms, 6 k-points, spin-polarised, cell with vacuum): 5.1 to 8.7 min each on 16 vCPUs (Intel Xeon), summing to 22 min.", "Together these used 29 vCPU-hours.", "These runs were for 3 cuts of its faces together."]}}